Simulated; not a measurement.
{"formula": "Cr2AlC", "space_group": "P6_3/mmc", "property": "relaxed structure and ground state", "method": {"name": "vdW-DF-cx", "program": "VASP 6.6.1", "in_general": "The crystal is relaxed with density functional theory in VASP, a plane-wave PAW code, using vdW-DF-cx, a nonlocal van der Waals functional, with spin. DFT starts from a learned potential's guess (PET-MAD or PET-OMat) where that lies near the starting structure, and from the starting structure too where the guess goes far. A few collinear magnetic orders are tried wherever a moment survives, and the relaxation keeps the starting symmetry unless such an order lowers it. All this is at 0 K, for perfectly ordered crystals, without zero-point energy, spin–orbit coupling or a Hubbard U. VASP gives the energies, forces and stresses, and our own optimiser moves the atoms and the cell, with the stress corrected for the finite cutoff.", "caveats": ["This functional's exchange is a GGA's, which makes a magnetic insulator's gap far too narrow, or closes it. In our test rev-vdW-DF2 gave NiCl₂ 1.0 eV, where HSE06 gave 4.2."]}, "notes": ["This functional's exchange is a GGA's, which makes a magnetic insulator's gap far too narrow, or closes it. In our test rev-vdW-DF2 gave NiCl₂ 1.0 eV, where HSE06 gave 4.2."], "values": {"volume_Å3_per_atom": 10.9, "density_g_per_cm3": 5.45, "formation_energy_eV_per_atom": -0.224, "band_gap_eV": 0.0, "magnetic_order": "antiferromagnetic", "net_spin_moment_μB_per_formula_unit": 0.0, "largest_atomic_spin_moment_μB": 0.39}, "structure": {"cell": {"a": 2.823, "c": 12.632}, "sites": [["Cr", "4f", "1/3", "2/3", 0.5848], ["Al", "2c", "1/3", "2/3", 0.25], ["C", "2a", 0, 0, 0]], "relaxed_in": "vdW-DF-cx", "starting_structure": "a calculated one from the Materials Project", "before_relaxation": {"space_group": "P6_3/mmc", "cell": {"a": 2.825, "c": 12.601}, "sites": [["Cr", "4f", "1/3", "2/3", 0.5851], ["Al", "2c", "1/3", "2/3", 0.25], ["C", "2a", 0, 0, 0]]}}, "notes_on_the_results": {"notes": ["Relaxed Cr₂AlC: space group P6_3/mmc, 8 atoms in the primitive cell, 10.90 Å³ per atom, 5.45 g/cm³", "Neighbours: Cr has 3 C at 1.95 Å, 3 Al at 2.65 Å and 9 Cr (3 at 2.69 and 6 at 2.82 Å). Al has 6 Cr at 2.65 Å and 6 Al at 2.82 Å [anticuboctahedron]. C has 6 Cr at 1.95 Å [CCr₆ octahedron].", "Formation energy: −0.224 eV per atom, from antiferromagnetic bcc Cr (space group Im-3m), fcc Al (space group Fm-3m) and graphite (space group P6_3/mmc).", "Magnetism: undecided, since the lowest states are too close to rank with confidence. The results here are for one of them, which is antiferromagnetic, with no net moment. Spins are opposed in 2/3 of the Cr–Cr pairs at 2.69 Å and in 2/3 at 2.82 Å. The spins form alternating (110) layers, 1.4 Å apart. The moments within atomic spheres, whose radii are about 0.4 of each atom's shortest bond and so grow with it, are Cr ±0.39 μB. DFT often gives a metal weak moments that the real one lacks, so these may not be real.", "This is the lowest state found from 16 collinear starts. On the structure relaxed from parallel spins, rougher runs with fewer k-points give the states these energies in meV per Cr, by the share of Cr–Cr pairs that are opposed: this order (2/3 at 2.69 Å), −0.5; no moments, 0. With each relaxed and with the full k-points, this state lies 1.4 meV per Cr below the state without moments.", "Band gap (vdW-DF-cx): none, so it is a metal. The density of states at the Fermi level, averaged over about 0.1 eV, is 0.73 per eV per atom."]}, "run_times": {"this_calculation": ["VASP, vdW-DF-cx single point, 15 runs (8 atoms): from 32 s (432 k-points, light settings) to 2.5 min (363 k-points, spin-polarised, light settings) on 16 vCPUs, summing to 18 min.", "VASP, vdW-DF-cx single point, 6 runs (16 atoms, spin-polarised): from 2.7 min (216 k-points, light settings) to 6.3 min (392 k-points) on 32 vCPUs, summing to 23 min.", "The learned potential PET-OMat, finite-difference Hessian to precondition DFT's relaxation, 8 runs: from 10 s to 17 s (both of those: 8 atoms) on 4 vCPUs (Intel Xeon), summing to 98 s.", "VASP, vdW-DF-cx relaxation, 5 runs (8 atoms): from 92 s (363 k-points, 3 steps) to 6.7 min (300 k-points, spin-polarised, 6 steps) on 16 vCPUs, summing to 19 min.", "VASP, vdW-DF-cx relaxation, 3 runs (16 atoms, spin-polarised): from 14 min (392 k-points, 3 steps) to 22 min (100 k-points, 8 steps) on 32 vCPUs, summing to 53 min.", "VASP, vdW-DF-cx single point with band energies (16 atoms, 392 k-points, bands at 156 k-points, spin-polarised): 11 min on 32 vCPUs (AMD EPYC).", "Together these used 56 vCPU-hours."]}}